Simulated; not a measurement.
{"formula": "InAl2Sb3", "space_group": "Cc", "property": "Seebeck coefficient against doping and temperature", "of": {"carriers": "holes"}, "method": {"name": "Boltzmann equation at a constant relaxation time, on HSE06's bands with spin–orbit coupling, as our own script fitted them to its levels and r²SCAN's", "program": "The DFT code and BoltzTraP2 26.3.1"}, "notes": ["BoltzTraP2 interpolated the bands from 680 k-points that symmetry leaves distinct, and misses further points near the edges by about 2 meV.", "Each mass is that of one parabolic band with as many holes and the same conductivity or Seebeck coefficient.", "The values without an axis are for grains of all orientations side by side. In so low a symmetry the axes are the conductivity's principal ones, which are found anew at each doping and temperature.", "While one sign of carrier conducts, the coefficient depends on how the relaxation time changes with energy, and not on its length. The second set of values has scattering in proportion to the density of states, which in doped crystals missed measurements by more, nearly always falling short, and sometimes had the wrong sign.", "Doping only moves the Fermi level in the static crystal's bands, which is crude at 10²¹ per cm³. Phonon drag and polarons are left out, and whether the crystal can be so doped or so heated isn't calculated.", "The remaining notes are on the crystal's structure and ground state.", "The gap in r²SCAN+rVV10 is typically 20 to 30% too narrow, by our tests.", "With spin–orbit coupling a gap in r²SCAN+rVV10 is usually too narrow, so it needn't be nearer the real one than the gap without."], "caution": "Some of these results are doubtful; see the notes after them.", "values": {"net_doping_per_cm3": [1e+18, 1e+19, 1e+20, 1e+21], "seebeck_coefficient_microvolt_per_K": {"300 K": [441, 246, 75, 28], "600 K": [521, 324, 144, 53], "900 K": [579, 383, 198, 77]}, "seebeck_coefficient_with_scattering_by_density_of_states_microvolt_per_K": {"300 K": [378, 201, 38, 8], "600 K": [466, 271, 88, 16], "900 K": [514, 317, 130, 24]}, "seebeck_coefficient_by_axis_microvolt_per_K": {"best conducting": {"300 K": [436, 243, 74, 29], "600 K": [520, 323, 144, 55], "900 K": [579, 383, 199, 78]}, "second": {"300 K": [440, 245, 74, 28], "600 K": [520, 323, 144, 55], "900 K": [579, 382, 198, 81]}, "third": {"300 K": [447, 250, 77, 25], "600 K": [524, 327, 143, 49], "900 K": [579, 382, 196, 71]}}, "conductivity_over_relaxation_time_1e18_per_ohm_m_s": {"300 K": [0.074, 0.75, 7.4, 51], "600 K": [0.072, 0.72, 6.8, 50], "900 K": [0.067, 0.66, 6.3, 48]}, "conductivity_over_relaxation_time_by_axis_1e18_per_ohm_m_s": {"best conducting": {"300 K": [0.078, 0.78, 7.5, 54], "600 K": [0.074, 0.74, 6.9, 53], "900 K": [0.069, 0.68, 6.5, 51]}, "second": {"300 K": [0.074, 0.75, 7.3, 51], "600 K": [0.072, 0.72, 6.7, 50], "900 K": [0.066, 0.66, 6.2, 49]}, "third": {"300 K": [0.07, 0.71, 7.3, 49], "600 K": [0.07, 0.7, 6.7, 47], "900 K": [0.065, 0.65, 6.2, 46]}}, "undoped_seebeck_coefficient_microvolt_per_K": {"900 K": -241}, "undoped_seebeck_coefficient_with_scattering_by_density_of_states_microvolt_per_K": {"900 K": 175}, "undoped_seebeck_coefficient_by_axis_microvolt_per_K": {"best conducting": {"900 K": -309}, "second": {"900 K": -246}, "third": {"900 K": -155}}, "undoped_conductivity_over_relaxation_time_1e18_per_ohm_m_s": {"900 K": 0.0021}, "undoped_conductivity_over_relaxation_time_by_axis_1e18_per_ohm_m_s": {"best conducting": {"900 K": 0.0023}, "second": {"900 K": 0.0021}, "third": {"900 K": 0.002}}, "undoped_carriers_of_each_sign_per_cm3": {"900 K": 1.3e+16}, "fermi_level_below_the_valence_band_top_eV": {"300 K": [-0.06, 0.01, 0.13, 0.45], "600 K": [-0.18, -0.06, 0.1, 0.44], "900 K": [-0.32, -0.14, 0.07, 0.43]}, "conductivity_mass_in_electron_masses": {"300 K": [0.38, 0.38, 0.38, 0.55], "600 K": [0.39, 0.39, 0.41, 0.56], "900 K": [0.42, 0.42, 0.45, 0.58]}, "seebeck_mass_in_electron_masses": {"300 K": [0.66, 0.66, 0.56, 0.92], "600 K": [0.62, 0.62, 0.62, 0.9], "900 K": [0.65, 0.65, 0.68, 0.88]}, "highest_power_factor_over_relaxation_time_1e10_W_per_m_K2_s": {"300 K": 5.6, "600 K": 15, "900 K": 30}, "doping_at_that_power_factor_per_cm3": {"300 K": 3e+19, "600 K": 6e+20, "900 K": 5e+20}, "seebeck_coefficient_at_that_power_factor_microvolt_per_K": {"300 K": 155, "600 K": 69, "900 K": 102}, "with_a_coefficient_of_at_least_100_microvolt_per_K": {"highest_power_factor_over_relaxation_time_1e10_W_per_m_K2_s": {"600 K": 14}, "doping_at_that_power_factor_per_cm3": {"600 K": 2e+20}, "seebeck_coefficient_at_that_power_factor_microvolt_per_K": {"600 K": 100}}, "gap_of_these_bands_eV": 1.39}, "structure": {"cell": {"a": 7.675, "b": 13.308, "c": 7.675, "beta": 109.31}, "sites": [["In", "4a", 0, 0.0856, 0], ["Al", "4a", 0.0003, 0.253, 0.5006], ["Al", "4a", 0.0006, 0.4171, 1.0001], ["Sb", "4a", 0.1111, 0.4177, 0.3686], ["Sb", "4a", 0.1311, 0.2583, 0.8701], ["Sb", "4a", 0.1344, 0.0909, 0.3869]], "relaxed_in": "r²SCAN+rVV10", "starting_structure": "a calculated one from the Alexandria database"}, "ground_state": {"method": "r²SCAN+rVV10", "program": "dft", "energy_above_hull_meV_per_atom": 1, "magnetic_order": "none"}, "notes_on_the_results": {"notes": ["The bands are r²SCAN's, corrected by a fit to HSE06's own levels at 50 k-points. Near the edges the fit misses a point that is left out of it by about 11 meV, on average.", "The bands have a gap of 1.39 eV, against a gap of 1.14 eV in r²SCAN with spin–orbit coupling.", "Within 0.3 eV of their top, the valence bands have maxima at Γ (one valley, shared by 2 bands).", "The undoped values hang on the gap, and the coefficient above all on the assumption that electrons and holes have the same relaxation time. At 900 K the two sets disagree even in its sign, so the bands alone don't settle it. At 900 K they hold only for a perfect crystal, since a real one's defects can outnumber so few carriers. At 300 and 600 K the gap is too wide for the sums to give them.", "The highest power factor is sought among the dopings of 10¹⁷ to 10²¹ per cm³ that give the coefficient the carriers' own sign, and leave the Fermi level within 0.5 eV of the gap. At 600 K its coefficient is under 100 μV/K in size, so the carriers' own conduction of heat would leave a poor thermoelectric."], "on_the_method": {"known_error": "In our only tests with gaps over 1 eV in r²SCAN, on three oxides and TiCoSb, whose gaps reach 2.2 eV, it fell short of all 14 measured coefficients, typically by a third."}}, "run_times": {"this_property": ["r²SCAN single point, 2 runs (12 atoms): 11 s (3×3×3 k-mesh) and 29 s (5×5×5 k-mesh) on 4 vCPUs (AMD EPYC).", "r²SCAN single point with band energies (12 atoms, 3×3×3 k-mesh, bands at 72 k-points): 20 s on 16 vCPUs (AMD EPYC).", "r²SCAN single point with band energies, 2 runs (12 atoms, 3×3×3 k-mesh): 13 s (bands at 8 k-points) and 20 s (bands at 27 k-points) on 4 vCPUs (AMD EPYC).", "r²SCAN+SOC single point with band energies, 11 runs (12 atoms, 3×3×3 k-mesh): from 21 s (bands at 13 k-points) to 93 s (bands at 87 k-points) on 16 vCPUs (AMD EPYC), summing to 11 min.", "Gaussian-process model of a hybrid's correction to the bands, 4 runs: 3 to 10 s each on 4 vCPUs (AMD EPYC), summing to 27 s.", "HSE06+SOC single point with band energies, 4 runs (12 atoms, 18 k-points, light settings): from 2.2 min (bands at 9 k-points) to 3.6 min (bands at 12 k-points) on 32 vCPUs (AMD EPYC), summing to 11 min.", "BoltzTraP2, band interpolation and Boltzmann transport (12 atoms, 22 bands, 680 irreducible k-points): 35 s on 4 vCPUs (AMD EPYC).", "BoltzTraP2, band interpolation and search for valleys (12 atoms, 22 bands, 680 irreducible k-points): 26 s on 4 vCPUs (AMD EPYC).", "Together these used 9.3 vCPU-hours."]}}